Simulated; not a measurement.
{"material": "ZrO2 with Te on 3.12% of the cation sites, stress-free", "wanted": "its permittivity, stiffness and piezoelectric constants", "series": ["ZrO2 with 1 X on cation sites, in a cell of 32 formula units, stress-free: the element X changes", "Fluorite oxides with 1 Te on cation sites, in a cell of 32 formula units, stress-free: the host changes", "ZrO2 with n Te on cation sites, in a cell of 32 formula units, stress-free: the number n changes"], "method": "Plane-wave PAW DFT in our DFT code, at 0 K, in a neutral periodic cell of 32 formula units, Zr31TeO64, with a smooth cutoff centred at 570 eV (510 in HSE06). Structures were searched with the learned potential PET-MAD, and relaxed on the forces of r²SCAN+rVV10. The cations are in one fixed quasi-random arrangement. The search for the tetragonal phase leans against forms in which Hf and Zr lose their eighth bond, so such a form can lie lower. The cell's edges are relaxed and its angles held, but for the monoclinic one. Values in r²SCAN, PBEsol, LDA and HSE06 are each relaxed again in that functional, on its own lattice. Gaps are between the last filled and the first empty level on four k-points that include Γ, after a search for lower electronic states. Optical permittivities and Born charges are by perturbation theory, on k-points that our DFT code refines. The ions' harmonic response, the stiffness and the Berry phases are by finite differences on the k-point (¼, ¼, ¼), and in HSE06 on those four points.", "definitions": "Permittivities are relative and at fixed strain, stiffnesses are at fixed field, and piezoelectric constants are the proper ones. All are those of one domain, with no part from moving walls, hopping defects or a change of phase. Axes 1, 2 and 3 are x, y and z, which lie along or near each cell's a, b and c. In the polar phase a is the long axis, and c points along the polarisation as counted from the fluorite structure. The tetragonal phase has a cell like the fluorite's, and its fourfold axis is that of its largest shift, which is usually a. d33f is along c, with the plane across it clamped. A mean is a third of the trace. The effective polar frequency is that at which one vibration with all the Born charges' strength would give the ions' part of the permittivity. The shifts are means along axis 3, for a field or a strain along it, and linearity is tested only there. Coordinations are Hoppe's effective ones.", "known_errors": ["Mean errors of r²SCAN+rVV10 against measurements at room temperature, with marks that were set beforehand: monoclinic and polar fluorites' static permittivity, 17% on 4 values (mark 25%); bulk yttria-stabilised zirconia's static permittivity, 21% on 4 values (mark 20%) and 44% on 1 change with doping, which misses; doped tetragonal and cubic films' static permittivity, 41% on 6 values (mark 25%), which misses; yttria-stabilised zirconia's optical permittivity, 9% on 1 value (mark 10%).", "For HfO2 and its alloys alone, the sizes were off by these amounts: static permittivity −31 to +145% (8 values).", "For ZrO2 and its alloys alone, the sizes were off by these amounts: static permittivity −11 to +27% (6 values); optical permittivity +9% (1 value).", "Laboratories differ by up to about half on these permittivities. Stiffnesses, piezoelectric constants, strained films and uncompensated vacancies weren't checked against measurements.", "Against denser k-meshes, in one or two doped cells, the semilocal permittivities, stiffnesses and e33 moved by 0.2% at most, and the shears' e by under 2%, but the one k-point splits tetragonal HfO2's two equal principal values by up to 6%.", "In 16 polar cells VASP, along our DFT code's patterns of shifts, differed on average by 2.9% in the ions' part of ε33, 3.7% in e33 and 0.6% in C33.", "In 3 doped hafnias, the standard deviation between two or three quasi-random arrangements was 0 to 2% in the monoclinic phase's mean static permittivity, 1 to 5% in the polar one's, 18 to 39% in the tetragonal one's and 7 to 43% in e33.", "In 5 doped zirconias, the standard deviation between two or three quasi-random arrangements was 0 to 1% in the monoclinic phase's mean static permittivity, 1 to 10% in the polar one's, 2 to 7% in the tetragonal one's and 3 to 32% in e33."], "phases": {"polar orthorhombic (Pca2₁)": {"mean_static_permittivity": {"r²SCAN+rVV10": 25.6, "r²SCAN": 26.4, "PBEsol": 27.1, "LDA": 25.3, "HSE06": 25.2}, "static_permittivity_11_22_33": {"r²SCAN+rVV10": [22.8, 27.6, 26.6], "r²SCAN": [23.2, 28.6, 27.4], "PBEsol": [24.0, 29.8, 27.5], "LDA": [22.5, 27.6, 25.6], "HSE06": [22.1, 27.3, 26.3]}, "mean_optical_permittivity": {"r²SCAN+rVV10": 5.13, "r²SCAN": 5.1, "PBEsol": 5.61, "LDA": 5.59, "HSE06": 4.74}, "e33_C_per_m2": {"r²SCAN+rVV10": -1.42, "r²SCAN": -1.26, "PBEsol": -1.38, "LDA": -1.59, "HSE06": -1.2}, "e31_C_per_m2": {"r²SCAN+rVV10": -1.63, "r²SCAN": -1.88, "PBEsol": -1.57, "LDA": -1.24, "HSE06": -1.95}, "e32_C_per_m2": {"r²SCAN+rVV10": -1.71, "r²SCAN": -1.7, "PBEsol": -1.67, "LDA": -1.6, "HSE06": -1.62}, "e15_C_per_m2": {"r²SCAN+rVV10": -0.25, "r²SCAN": -0.3, "PBEsol": -0.27, "LDA": -0.2, "HSE06": -0.32}, "e24_C_per_m2": {"r²SCAN+rVV10": 0.72, "r²SCAN": 0.73, "PBEsol": 0.74, "LDA": 0.74, "HSE06": 0.64}, "d33_pm_per_V": {"r²SCAN+rVV10": -2.1, "r²SCAN": -1.4, "PBEsol": -2.1, "LDA": -3.0, "HSE06": -1.2}, "d31_pm_per_V": {"r²SCAN+rVV10": -2.7, "r²SCAN": -4.0, "PBEsol": -2.6, "LDA": -1.0, "HSE06": -4.4}, "d32_pm_per_V": {"r²SCAN+rVV10": -2.8, "r²SCAN": -2.6, "PBEsol": -2.8, "LDA": -2.7, "HSE06": -2.2}, "d15_pm_per_V": {"r²SCAN+rVV10": -2.8, "r²SCAN": -3.6, "PBEsol": -3.2, "LDA": -2.2, "HSE06": -3.8}, "d24_pm_per_V": {"r²SCAN+rVV10": 8.3, "r²SCAN": 8.5, "PBEsol": 9.1, "LDA": 8.5, "HSE06": 7.2}, "d33f_pm_per_V": {"r²SCAN+rVV10": -3.9, "r²SCAN": -3.41, "PBEsol": -3.87, "LDA": -4.33, "HSE06": -3.13}, "C11_C22_C33_GPa": {"r²SCAN+rVV10": [369, 377, 365], "r²SCAN": [347, 375, 369], "PBEsol": [359, 367, 356], "LDA": [395, 385, 366], "HSE06": [344, 390, 384]}, "C23_C13_C12_GPa": {"r²SCAN+rVV10": [124, 110, 146], "r²SCAN": [123, 102, 135], "PBEsol": [124, 112, 145], "LDA": [132, 128, 165], "HSE06": [126, 99, 133]}, "C44_C55_C66_GPa": {"r²SCAN+rVV10": [87, 90, 122], "r²SCAN": [86, 84, 117], "PBEsol": [82, 85, 117], "LDA": [87, 94, 127], "HSE06": [89, 83, 117]}, "Hill_bulk_and_shear_moduli_GPa": {"r²SCAN+rVV10": [208, 107], "r²SCAN": [201, 104], "PBEsol": [205, 102], "LDA": [221, 108], "HSE06": [203, 107]}, "gap_eV": {"r²SCAN+rVV10": 3.56, "r²SCAN": 3.6, "PBEsol": 3.19, "LDA": 3.16, "HSE06": 4.49}, "lattice_constants_A": {"r²SCAN+rVV10": [5.283, 5.068, 5.088], "r²SCAN": [5.298, 5.08, 5.103], "PBEsol": [5.267, 5.058, 5.076], "LDA": [5.224, 5.024, 5.036], "HSE06": [5.28, 5.065, 5.089]}, "what_explains_them_in_r²SCAN+rVV10": {"volume_per_cation_site_A3": 34.05, "density_g_per_cm3": 6.064, "by_element": {"Te": {"coordination": 4.6, "bond_A": 2.063, "bader_charge_e": 2.48, "mean_born_charge_e": 5.56, "shift_against_O_pm_per_MV_per_cm": 0.72, "shift_against_O_pm_per_percent_of_strain": -1.18}, "Zr": {"coordination": 6.8, "bond_A": 2.148, "bader_charge_e": 2.69, "mean_born_charge_e": 5.39, "shift_against_O_pm_per_MV_per_cm": 0.87, "shift_against_O_pm_per_percent_of_strain": -1.11}, "O": {"coordination": 3.4, "bond_A": 2.145, "bader_charge_e": -1.34, "mean_born_charge_e": -2.7}}, "largest_shear_stress_that_the_held_shape_leaves_GPa": 0.3, "anions'_mean_polar_shift_A": 0.284, "effective_polar_frequency_per_cm": 303, "ions'_part_of_the_permittivity_33": {"linear": 21.5, "between fields of ±1 MV/cm": 21.5}, "with_the_ions_clamped": {"e33_C_per_m2": 0.66, "C33_GPa": 417}, "ions'_part_of_e33_C_per_m2": {"linear": -2.08, "between strains of ±0.5%": -2.09}}}, "tetragonal (P4₂/nmc)": {"mean_static_permittivity": {"r²SCAN+rVV10": 50.0, "r²SCAN": 58.3, "PBEsol": 53.3, "LDA": 49.0, "HSE06": 55.1}, "static_permittivity's_principal_values": {"r²SCAN+rVV10": [19.1, 63.8, 66.9], "r²SCAN": [18.8, 76.3, 79.9], "PBEsol": [21.6, 66.3, 72.1], "LDA": [27.1, 53.4, 66.6], "HSE06": [19.0, 73.1, 73.4]}, "mean_optical_permittivity": {"r²SCAN+rVV10": 5.18, "r²SCAN": 5.13, "PBEsol": 5.7, "LDA": 5.74, "HSE06": 4.79}, "Hill_bulk_and_shear_moduli_GPa": {"r²SCAN+rVV10": [182, 74]}, "gap_eV": {"r²SCAN+rVV10": 3.58, "r²SCAN": 3.64, "PBEsol": 3.13, "LDA": 3.03, "HSE06": 4.53}, "lattice_constants_A": {"r²SCAN+rVV10": [5.213, 5.093, 5.093], "r²SCAN": [5.241, 5.105, 5.105], "PBEsol": [5.185, 5.078, 5.078], "LDA": [5.116, 5.039, 5.039], "HSE06": [5.217, 5.087, 5.087]}, "share_of_Hf_and_Zr_with_eight_bonds_of_those_that_vacancies_allow": {"r²SCAN+rVV10": 0.97, "r²SCAN": 0.97, "PBEsol": 1.0, "LDA": 1.0, "HSE06": 0.97}, "what_explains_them_in_r²SCAN+rVV10": {"volume_per_cation_site_A3": 33.8, "density_g_per_cm3": 6.11, "by_element": {"Te": {"coordination": 4.8, "bond_A": 2.083, "bader_charge_e": 2.51, "mean_born_charge_e": 5.65, "shift_against_O_pm_per_MV_per_cm": 1.57}, "Zr": {"coordination": 6.6, "bond_A": 2.154, "bader_charge_e": 2.7, "mean_born_charge_e": 5.46, "shift_against_O_pm_per_MV_per_cm": 2.41}, "O": {"coordination": 3.3, "bond_A": 2.152, "bader_charge_e": -1.35, "mean_born_charge_e": -2.74}}, "anions'_mean_tetragonal_shift_along_a_b_c_A": [0.27, 0.01, 0.01], "effective_polar_frequency_per_cm": 207, "ions'_part_of_the_permittivity_33": {"linear": 60.0, "between fields of ±1 MV/cm": 59.9}}}, "monoclinic (P2₁/c)": {"mean_static_permittivity": {"r²SCAN+rVV10": 20.3, "r²SCAN": 20.6, "PBEsol": 21.3, "LDA": 20.2, "HSE06": 19.7}, "static_permittivity's_principal_values": {"r²SCAN+rVV10": [16.7, 21.6, 22.7], "r²SCAN": [17.2, 21.8, 23.0], "PBEsol": [17.7, 22.5, 23.8], "LDA": [16.7, 21.3, 22.6], "HSE06": [16.8, 20.5, 21.9]}, "mean_optical_permittivity": {"r²SCAN+rVV10": 4.95, "r²SCAN": 4.91, "PBEsol": 5.38, "LDA": 5.37, "HSE06": 4.56}, "Hill_bulk_and_shear_moduli_GPa": {"r²SCAN+rVV10": [175, 90]}, "gap_eV": {"r²SCAN+rVV10": 3.38, "r²SCAN": 3.46, "PBEsol": 2.99, "LDA": 2.92, "HSE06": 4.38}, "lattice_constants_A": {"r²SCAN+rVV10": [5.311, 5.141, 5.232], "r²SCAN": [5.346, 5.164, 5.227], "PBEsol": [5.311, 5.138, 5.213], "LDA": [5.258, 5.097, 5.182], "HSE06": [5.336, 5.159, 5.201]}, "what_explains_them_in_r²SCAN+rVV10": {"angles_deg": [90.0, 90.0, 99.1], "volume_per_cation_site_A3": 35.26, "density_g_per_cm3": 5.856, "by_element": {"Te": {"coordination": 4.1, "bond_A": 2.031, "bader_charge_e": 2.49, "mean_born_charge_e": 5.49, "shift_against_O_pm_per_MV_per_cm": 0.82}, "Zr": {"coordination": 6.7, "bond_A": 2.143, "bader_charge_e": 2.68, "mean_born_charge_e": 5.32, "shift_against_O_pm_per_MV_per_cm": 0.57}, "O": {"coordination": 3.4, "bond_A": 2.142, "bader_charge_e": -1.34, "mean_born_charge_e": -2.66}}, "largest_shear_stress_that_the_held_shape_leaves_GPa": 0.2, "effective_polar_frequency_per_cm": 344, "ions'_part_of_the_permittivity_33": {"linear": 16.5, "between fields of ±1 MV/cm": 16.5}}}}, "changes": {"from": "ZrO2, stress-free", "the polar phase's mean static permittivity": {"r²SCAN+rVV10": 0.6, "r²SCAN": 0.6, "PBEsol": 0.7, "LDA": 0.8, "HSE06": 0.4, "methods_agree_on_the_sign": "yes"}, "the polar phase's e33, in C/m²": {"r²SCAN+rVV10": 0.24, "r²SCAN": 0.22, "PBEsol": 0.18, "LDA": 0.19, "HSE06": 0.21, "methods_agree_on_the_sign": "yes"}, "the polar phase's d33 with its plane clamped, in pm/V": {"r²SCAN+rVV10": 0.53, "r²SCAN": 0.49, "PBEsol": 0.42, "LDA": 0.43, "HSE06": 0.43, "methods_agree_on_the_sign": "yes"}, "the tetragonal phase's mean static permittivity": {"r²SCAN+rVV10": 1.3, "r²SCAN": 1.5, "PBEsol": 1.8, "LDA": 8.8, "HSE06": 2.8, "methods_agree_on_the_sign": "yes"}, "the monoclinic phase's mean static permittivity": {"r²SCAN+rVV10": 0.5, "r²SCAN": 0.5, "PBEsol": 0.7, "LDA": 0.7, "HSE06": 0.5, "methods_agree_on_the_sign": "yes"}}, "r²SCAN+rVV10_structure_of_the_polar_phase": {"cell_A": [[10.566, 0.0, 0.0], [0.0, 10.136, 0.0], [0.0, 0.0, 10.176]], "fractional_positions": {"Te": "0.9777 0.0081 0.9923", "Zr": "0.9852 0.9900 0.5014; 0.0166 0.7591 0.7529; 0.0160 0.7590 0.2480; 0.9841 0.4902 0.0006; 0.9857 0.4934 0.4982; 0.0195 0.2646 0.7475; 0.0139 0.2590 0.2520; 0.7608 0.9885 0.7485; 0.7649 0.9848 0.2526; 0.7341 0.7574 0.0030; 0.7347 0.7565 0.5010; 0.7667 0.4922 0.7498; 0.7654 0.4913 0.2496; 0.7321 0.2626 0.9990; 0.7354 0.2574 0.4996; 0.4849 0.9910 0.0006; 0.4838 0.9906 0.4999; 0.5151 0.7571 0.7509; 0.5149 0.7576 0.2506; 0.4843 0.4912 0.0016; 0.4851 0.4906 0.4995; 0.5163 0.2578 0.7492; 0.5163 0.2567 0.2505; 0.2663 0.9905 0.7510; 0.2660 0.9884 0.2512; 0.2363 0.7580 0.0005; 0.2334 0.7575 0.5011; 0.2669 0.4925 0.7496; 0.2650 0.4904 0.2508; 0.2377 0.2594 0.9984; 0.2350 0.2566 0.4986", "O": "0.8629 0.8567 0.8744; 0.8842 0.8562 0.6274; 0.8663 0.8571 0.3807; 0.8685 0.8376 0.1362; 0.9342 0.5897 0.8192; 0.8166 0.5891 0.5684; 0.9335 0.5885 0.3177; 0.8132 0.5825 0.0645; 0.8672 0.3542 0.8731; 0.8865 0.3574 0.6231; 0.8661 0.3549 0.3741; 0.8821 0.3531 0.1249; 0.9350 0.0914 0.8235; 0.8179 0.0908 0.5725; 0.9340 0.0878 0.3156; 0.8145 0.0868 0.0641; 0.6152 0.8929 0.8747; 0.6335 0.8927 0.6244; 0.6163 0.8923 0.3753; 0.6310 0.8961 0.1247; 0.6836 0.6593 0.8172; 0.5661 0.6587 0.5695; 0.6839 0.6589 0.3201; 0.5665 0.6591 0.0706; 0.6167 0.3934 0.8750; 0.6358 0.3924 0.6245; 0.6162 0.3922 0.3746; 0.6325 0.3940 0.1252; 0.6845 0.1589 0.8194; 0.5674 0.1580 0.5696; 0.6845 0.1579 0.3189; 0.5668 0.1607 0.0686; 0.3681 0.8552 0.8751; 0.3841 0.8557 0.6252; 0.3660 0.8534 0.3752; 0.3881 0.8562 0.1245; 0.4339 0.5896 0.8213; 0.3175 0.5897 0.5701; 0.4341 0.5883 0.3192; 0.3169 0.5890 0.0713; 0.3671 0.3562 0.8740; 0.3854 0.3549 0.6238; 0.3657 0.3547 0.3741; 0.3845 0.3544 0.1242; 0.4339 0.0904 0.8189; 0.3162 0.0887 0.5670; 0.4348 0.0884 0.3194; 0.3132 0.0886 0.0680; 0.1223 0.8943 0.8723; 0.1336 0.8943 0.6247; 0.1156 0.8930 0.3770; 0.1462 0.8787 0.1347; 0.1844 0.6594 0.8185; 0.0659 0.6597 0.5721; 0.1819 0.6546 0.3251; 0.0652 0.6576 0.0678; 0.1178 0.3962 0.8733; 0.1359 0.3938 0.6237; 0.1153 0.3915 0.3750; 0.1344 0.3923 0.1250; 0.1844 0.1616 0.8164; 0.0663 0.1604 0.5689; 0.1826 0.1587 0.3161; 0.0607 0.1713 0.0575"}}, "run_times": ["one phase's search with PET-MAD, and its r²SCAN+rVV10 relaxations in our DFT code, 6 runs (96 atoms): 183 to 515 s each on 8 vCPUs (AMD EPYC).", "r²SCAN+rVV10 relaxations and responses to fields and strains, for 3 phases, in our DFT code (96 atoms): 3,948 s on 16 vCPUs (AMD EPYC).", "the phases relaxed again in r²SCAN, in our DFT code, with steps from PET-MAD (96 atoms): 230 s on 8 vCPUs (AMD EPYC).", "r²SCAN relaxations and responses to fields and strains, for 3 phases, in our DFT code (96 atoms): 1,816 s on 16 vCPUs (AMD EPYC).", "the phases relaxed again in PBEsol, in our DFT code, with steps from PET-MAD (96 atoms): 166 s on 8 vCPUs (AMD EPYC).", "PBEsol relaxations and responses to fields and strains, for 3 phases, in our DFT code (96 atoms): 1,559 s on 16 vCPUs (AMD EPYC).", "the phases relaxed again in LDA, in our DFT code, with steps from PET-MAD (96 atoms): 245 s on 8 vCPUs (AMD EPYC).", "LDA relaxations and responses to fields and strains, for 3 phases, in our DFT code (96 atoms): 834 s on 16 vCPUs (AMD EPYC).", "HSE06 relaxations and responses to fields and strains, for 3 phases, in our DFT code (96 atoms): 436 s on one H200."]}